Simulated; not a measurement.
{"material": "YIr on β-Ga₂O₃(001)", "family": "contacts to zinc oxide and gallium oxide", "design": {"semiconductor": "beta-Ga2O3", "face": "(001)", "contact": "YIr"}, "name": "YIr on β-Ga₂O₃(001)", "semiconductor": "beta-Ga2O3", "semiconductor_face": "(001)", "contact": "YIr", "contact_structure": "relaxed from COD 1523282", "contact_space_group": "Pm-3m", "spin": "none, so any magnetic order is left out", "terminating_element": null, "segregated_element": null, "method": "Periodic cells of alternating semiconductor and contact, each with two interfaces and its own orientation of the contact, which takes the strain. The learned potential PET-MAD chose each cell's endings and arrangement. The DFT code then relaxed all but the semiconductor's middle in r²SCAN (PAW, 480 eV). A barrier joins r²SCAN's Fermi level to the bulk's HSE06 band edges through the electrostatic potential in that middle. It and the interface energy are means of the cell's two interfaces. The interface energy is against the bulk semiconductor and the strained contact, whose strain energy is the learned potential's, at the chemical potentials given, which are in the middle of any range that is left free, and against the pure element for any added atoms. That with no reservoir has each cell at the potentials that favour it least, of those that the two crystals allow. A relaxation has settled once its forces are under 0.12 eV/Å and the next step promises under 0.03 eV, or once they are under 0.35 eV/Å and two steps have gained under 0.03 eV.", "check_against_measurements": {"summary": "This method failed its comparison with measurements on such contacts. Against published electron barriers of 28 contacts on ZnO and β-Ga₂O₃, it was 0.57 eV off (root mean square), and 0.28 eV too low on average. The difference between two contacts was 0.75 eV off, which is worse than the 0.25 eV of predicting none, as it makes barriers vary with the metal far more than measured ones do. Compounds and interface energies are unchecked. That comparison came before the search was made to favour stoichiometric faces, and a rerun of most of its cases was still worse than predicting none. The calculated gaps of ZnO and β-Ga₂O₃ are only 2.50 and 4.19 eV, against a measured 3.35 (as quoted in Allen's thesis, University of Canterbury, 2008) and 4.88 (as quoted by Mock et al., Physical Review B 96, 245205, 2017), so hole barriers are probably too low. So these values are this method's, and aren't known to be a real contact's.", "properties": {}}, "notes": ["every interface is clean and at 0 K; the search lets the outer 3 to 4 Å of each crystal mix, which for a reactive metal can take up most or all of the contact, as that may be only 11 Å thick", "the search is short and can miss the lowest arrangement, and the barriers have no image lowering or band bending", "the k-mesh is shifted to leave out the zone's centre, so states at a band's very edge aren't sampled; a negative barrier means that the Fermi level lies in the band, and its size is rough", "in choosing the cells, any more or less O than a stoichiometric face has was priced at whichever end of the semiconductor's range of chemical potentials favours it least"], "caution": "Some of these results are doubtful; see the notes after them.", "electron_barrier_eV": 0.01, "hole_barrier_eV": 4.18, "hse06_band_gap_eV": 4.19, "interface_energy_J_per_m2": -2.52, "interface_energy_with_no_reservoir_J_per_m2": -0.32, "values_are": "means over the cells", "cells_without_a_result": 0, "barrier_standard_error_eV": 0.19, "barrier_standard_error_is": "from the 0.27 eV by which such a contact's cells usually scatter", "chemical_potentials_against_the_elements_eV": {"Ga": -2.61, "O": -1.74, "Y": -0.88, "Ir": -0.88}, "cells": [{"contact_face": "(210)", "contact_strains_percent": [0.7, -5.5], "area_angstrom2": 74.5, "formula": "Ga64Ir20O106Y24", "electron_barrier_eV": 0.03, "hole_barrier_eV": 4.16, "interface_energy_J_per_m2": -2.64, "k_mesh": [4, 4, 1], "largest_force_eV_per_angstrom": 0.297, "relaxation_settled": true, "thickest_mixed_layer_angstrom": 1.3, "contact_atoms": 44, "contact_atoms_over_3.6_angstrom_from_the_semiconductors": 23, "structure_from_the_learned_potential": {"lattice_angstrom": [[4.557, 6.128, 0.0], [-7.596, 6.128, 0.0], [-0.298, -2.132, 36.401]], "species": ["Y", "Y", "Y", "Ir", "Ir", "Ir", "Ir", "Ir", "Y", "O", "Y", "Y", "Y", "Y", "Y", "O", "O", "O", "O", "O", "O", "O", "O", "Ga", "Ga", "Ga", "Ga", "O", "O", "O", "O", "Ga", "Ga", "Ga", "Ga", "O", "O", "O", "O", "O", "O", "O", "O", "Ga", "Ga", "Ga", "Ga", "O", "O", "O", "O", "Ga", "Ga", "Ga", "Ga", "O", "O", "O", "O", "O", "O", "O", "O", "Ga", "Ga", "Ga", "Ga", "O", "O", "O", "O", "Ga", "Ga", "Ga", "Ga", "O", "O", "O", "O", "O", "O", "O", "O", "Ga", "Ga", "Ga", "Ga", "O", "O", "O", "O", "Ga", "Ga", "Ga", "Ga", "O", "O", "O", "O", "O", "O", "O", "O", "Ga", "Ga", "Ga", "Ga", "O", "O", "O", "O", "Ga", "Ga", "Ga", "Ga", "O", "O", "O", "O", "O", "O", "O", "O", "Ga", "Ga", "Ga", "Ga", "O", "O", "O", "O", "Ga", "Ga", "Ga", "Ga", "O", "O", "O", "O", "O", "O", "O", "O", "Ga", "Ga", "Ga", "Ga", "O", "O", "O", "O", "Ga", "Ga", "Ga", "Ga", "O", "O", "O", "O", "O", "O", "O", "O", "Ga", "Ga", "Ga", "Ga", "O", "O", "O", "O", "Ga", "Ga", "Ga", "Ga", "O", "O", "O", "O", "O", "O", "O", "O", "Y", "Y", "Y", "Y", "Y", "Y", "O", "Ir", "Ir", "Ir", "Ir", "Ir", "Ir", "Y", "Y", "Y", "Ir", "Ir", "Ir", "Y", "Y", "Y", "Ir", "Ir", "Ir", "Y", "Y", "Y", "Ir", "Ir", "Ir"], "cartesian_positions_angstrom": [[-1.808, 2.298, -15.899], [-4.46, 4.134, -15.654], [-6.955, 6.332, -15.587], [-2.548, 9.549, -14.828], [-0.165, 7.341, -14.678], [2.41, 5.852, -14.632], [-2.876, 6.881, -14.663], [-2.113, 4.552, -14.019], [-5.227, 8.725, -13.934], [-6.205, 6.762, -13.451], [0.226, 5.134, -12.746], [-3.333, 11.744, -12.463], [-4.47, 5.644, -12.418], [1.607, 8.3, -12.602], [-1.789, 8.046, -12.285], [1.616, 3.629, -12.061], [-1.457, 3.725, -11.998], [-3.093, 9.725, -11.746], [-0.092, 9.617, -11.836], [-0.052, 6.459, -10.955], [3.055, 6.347, -10.804], [-3.084, 6.411, -10.834], [-6.067, 6.093, -10.725], [1.546, 3.301, -10.269], [-1.445, 3.358, -10.168], [-3.128, 9.455, -9.944], [-0.008, 9.433, -9.98], [-2.99, 2.339, -10.036], [0.031, 2.331, -9.927], [-1.563, 8.44, -9.858], [-4.612, 8.433, -9.762], [1.535, 6.537, -9.601], [0.019, 0.459, -9.501], [-4.596, 6.561, -9.466], [-1.549, 6.526, -9.539], [1.479, 4.689, -8.991], [-1.515, 4.698, -8.923], [-3.066, 10.844, -8.78], [-4.525, 4.68, -8.801], [0.003, 6.748, -8.21], [3.022, 6.743, -8.153], [-6.09, 6.733, -8.098], [-3.032, 6.732, -8.135], [0.013, 4.846, -7.458], [3.039, 4.874, -7.39], [-1.531, 10.996, -7.348], [-3.04, 4.856, -7.379], [-3.049, 2.927, -7.227], [-1.52, 9.067, -7.171], [-0.005, 2.936, -7.2], [-4.545, 9.086, -7.129], [-1.524, 1.954, -6.816], [-0.002, 8.055, -6.821], [-6.074, 8.105, -6.799], [-3.038, 8.073, -6.794], [-3.048, 11.368, -6.252], [-4.554, 5.212, -6.264], [1.506, 5.2, -6.3], [-1.502, 5.19, -6.296], [0.001, 7.605, -5.064], [-1.525, 1.494, -5.062], [-3.034, 7.594, -5.048], [-6.079, 7.614, -5.054], [-3.038, 10.878, -4.484], [-4.557, 4.751, -4.484], [1.519, 4.751, -4.484], [-1.519, 4.751, -4.484], [0.0, 3.757, -4.196], [-4.557, 9.885, -4.196], [-3.038, 3.757, -4.196], [-1.519, 9.885, -4.196], [0.0, 1.848, -3.866], [-4.557, 7.976, -3.866], [1.519, 7.976, -3.866], [-1.519, 7.976, -3.866], [-3.038, 12.213, -3.178], [-4.557, 6.085, -3.178], [1.519, 6.085, -3.178], [-1.519, 6.085, -3.178], [0.0, 8.141, -2.462], [-1.519, 2.013, -2.462], [-3.038, 8.141, -2.462], [-6.076, 8.141, -2.462], [0.0, 6.251, -1.775], [3.038, 6.251, -1.775], [-3.038, 6.251, -1.775], [-6.076, 6.251, -1.775], [0.0, 4.341, -1.445], [3.038, 4.341, -1.445], [-3.038, 4.341, -1.445], [-1.519, 10.469, -1.445], [0.0, 9.476, -1.156], [-1.519, 3.348, -1.156], [-3.038, 9.476, -1.156], [1.519, 3.348, -1.156], [0.0, 0.476, -0.616], [-4.557, 6.604, -0.616], [1.519, 6.604, -0.616], [-1.519, 6.604, -0.616], [0.0, 9.008, 0.616], [-1.519, 2.88, 0.616], [-3.038, 9.008, 0.616], [1.519, 2.88, 0.616], [0.0, 0.008, 1.156], [-4.557, 6.136, 1.156], [1.519, 6.136, 1.156], [-1.519, 6.136, 1.156], [0.0, 5.143, 1.445], [3.038, 5.143, 1.445], [-3.038, 5.143, 1.445], [-6.076, 5.143, 1.445], [0.0, 3.233, 1.775], [-4.557, 9.361, 1.775], [-3.038, 3.233, 1.775], [-1.519, 9.361, 1.775], [0.0, 1.343, 2.462], [-4.557, 7.471, 2.462], [1.519, 7.471, 2.462], [-1.519, 7.471, 2.462], [0.0, 9.527, 3.178], [-1.519, 3.399, 3.178], [-3.038, 9.527, 3.178], [1.519, 3.399, 3.178], [0.0, 7.636, 3.866], [-1.519, 1.509, 3.866], [-3.038, 7.636, 3.866], [-6.076, 7.636, 3.866], [0.0, 5.727, 4.196], [3.038, 5.727, 4.196], [-3.038, 5.727, 4.196], [-6.076, 5.727, 4.196], [-4.557, 4.734, 4.484], [-1.519, 4.734, 4.484], [-3.038, 10.861, 4.484], [1.519, 4.734, 4.484], [-0.002, 1.874, 5.052], [-4.556, 8.01, 5.048], [1.518, 7.998, 5.06], [-1.518, 8.007, 5.052], [-4.561, 4.273, 6.289], [-1.52, 4.266, 6.275], [-3.04, 10.415, 6.282], [1.528, 4.278, 6.27], [1.513, 7.525, 6.811], [-1.523, 7.537, 6.8], [-4.554, 7.548, 6.803], [0.007, 1.407, 6.807], [-3.04, 6.542, 7.149], [-0.015, 6.539, 7.188], [3.04, 6.556, 7.204], [-6.065, 6.554, 7.164], [0.009, 4.608, 7.38], [-3.04, 4.624, 7.397], [3.04, 4.632, 7.403], [-1.528, 10.774, 7.41], [0.006, 2.757, 8.112], [-3.043, 2.719, 8.176], [-4.55, 8.891, 8.13], [-1.513, 8.873, 8.145], [1.521, 4.822, 8.845], [-1.58, 4.752, 8.855], [-4.571, 4.792, 8.882], [-2.994, 10.92, 8.882], [-0.047, 9.095, 9.512], [-1.508, 2.892, 9.518], [1.539, 2.936, 9.544], [-3.055, 9.043, 9.52], [-0.009, 7.165, 9.89], [-3.039, 7.145, 9.832], [3.148, 7.158, 9.96], [-6.054, 7.182, 9.892], [-1.539, 6.145, 10.018], [1.592, 6.223, 10.011], [-4.558, 6.184, 10.122], [-2.943, 12.235, 10.179], [-0.033, 3.262, 10.695], [-4.574, 9.445, 10.755], [-3.178, 3.027, 10.898], [-1.593, 9.12, 10.916], [-4.426, 5.687, 11.853], [-1.249, 5.762, 11.849], [1.532, 6.135, 11.892], [-2.891, 11.802, 11.97], [-0.19, 7.775, 12.259], [-2.864, 4.429, 12.572], [0.524, 4.285, 12.446], [-3.268, 9.611, 12.575], [3.242, 7.014, 13.09], [-5.579, 6.167, 13.621], [-4.572, 8.175, 13.789], [1.046, 2.518, 14.544], [-1.231, 3.376, 14.738], [-3.554, 4.641, 15.276], [-1.15, 9.444, 14.695], [1.151, 8.12, 14.823], [-3.546, 11.501, 15.124], [-1.269, 6.808, 15.92], [-3.784, 8.804, 15.815], [1.371, 4.92, 16.033], [-3.77, 6.332, 17.121], [-1.261, 4.244, 17.145], [1.383, 2.121, 17.136], [0.583, 9.326, 17.589], [3.277, 7.494, 17.168], [-1.838, 11.455, 17.317], [-2.015, 8.676, 18.376], [0.6, 6.554, 18.322], [3.136, 4.568, 18.294], [-2.059, 5.84, 19.284], [0.474, 3.68, 19.401], [-4.562, 7.913, 19.4], [-0.243, 11.028, 19.791], [2.354, 9.085, 19.807], [5.046, 6.857, 19.764]]}, "structure_relaxed_in_r2scan": {"lattice_angstrom": [[4.557, 6.128, 0.0], [-7.596, 6.128, 0.0], [-0.311, -2.217, 36.424]], "species": ["Y", "Y", "Y", "Ir", "Ir", "Ir", "Ir", "Ir", "Y", "O", "Y", "Y", "Y", "Y", "Y", "O", "O", "O", "O", "O", "O", "O", "O", "Ga", "Ga", "Ga", "Ga", "O", "O", "O", "O", "Ga", "Ga", "Ga", "Ga", "O", "O", "O", "O", "O", "O", "O", "O", "Ga", "Ga", "Ga", "Ga", "O", "O", "O", "O", "Ga", "Ga", "Ga", "Ga", "O", "O", "O", "O", "O", "O", "O", "O", "Ga", "Ga", "Ga", "Ga", "O", "O", "O", "O", "Ga", "Ga", "Ga", "Ga", "O", "O", "O", "O", "O", "O", "O", "O", "Ga", "Ga", "Ga", "Ga", "O", "O", "O", "O", "Ga", "Ga", "Ga", "Ga", "O", "O", "O", "O", "O", "O", "O", "O", "Ga", "Ga", "Ga", "Ga", "O", "O", "O", "O", "Ga", "Ga", "Ga", "Ga", "O", "O", "O", "O", "O", "O", "O", "O", "Ga", "Ga", "Ga", "Ga", "O", "O", "O", "O", "Ga", "Ga", "Ga", "Ga", "O", "O", "O", "O", "O", "O", "O", "O", "Ga", "Ga", "Ga", "Ga", "O", "O", "O", "O", "Ga", "Ga", "Ga", "Ga", "O", "O", "O", "O", "O", "O", "O", "O", "Ga", "Ga", "Ga", "Ga", "O", "O", "O", "O", "Ga", "Ga", "Ga", "Ga", "O", "O", "O", "O", "O", "O", "O", "O", "Y", "Y", "Y", "Y", "Y", "Y", "O", "Ir", "Ir", "Ir", "Ir", "Ir", "Ir", "Y", "Y", "Y", "Ir", "Ir", "Ir", "Y", "Y", "Y", "Ir", "Ir", "Ir", "Y", "Y", "Y", "Ir", "Ir", "Ir"], "cartesian_positions_angstrom": [[-1.741, 2.309, -16.021], [-4.481, 4.076, -15.778], [-6.913, 6.349, -15.58], [-2.54, 9.657, -14.801], [-0.207, 7.274, -14.628], [2.375, 5.936, -14.609], [-2.939, 7.053, -14.721], [-2.162, 4.567, -14.319], [-5.253, 8.826, -13.94], [-6.174, 6.831, -13.451], [0.095, 5.114, -12.706], [-3.306, 11.809, -12.48], [-4.398, 5.71, -12.549], [1.693, 8.494, -12.814], [-1.752, 8.219, -12.382], [1.567, 3.657, -12.031], [-1.502, 3.861, -11.786], [-3.105, 9.803, -11.704], [-0.034, 9.691, -11.849], [-0.05, 6.354, -10.828], [3.096, 6.329, -10.736], [-3.093, 6.425, -10.826], [-6.062, 6.134, -10.706], [1.534, 3.307, -10.252], [-1.468, 3.32, -10.068], [-3.111, 9.452, -9.934], [0.011, 9.447, -10.02], [-3.012, 2.306, -9.954], [0.044, 2.337, -9.802], [-1.541, 8.447, -9.878], [-4.618, 8.461, -9.71], [1.529, 6.525, -9.63], [0.034, 0.451, -9.503], [-4.592, 6.572, -9.519], [-1.548, 6.513, -9.585], [1.505, 4.686, -8.922], [-1.534, 4.696, -8.823], [-3.042, 10.826, -8.734], [-4.528, 4.683, -8.798], [-0.002, 6.735, -8.15], [3.037, 6.741, -8.103], [-6.074, 6.729, -8.07], [-3.041, 6.74, -8.117], [0.005, 4.87, -7.446], [3.032, 4.885, -7.406], [-1.524, 11.002, -7.366], [-3.032, 4.867, -7.398], [-3.043, 2.938, -7.132], [-1.515, 9.068, -7.117], [-0.006, 2.962, -7.096], [-4.548, 9.096, -7.062], [-1.519, 1.948, -6.809], [0.002, 8.052, -6.823], [-6.075, 8.104, -6.808], [-3.039, 8.071, -6.803], [-3.043, 11.364, -6.233], [-4.549, 5.216, -6.248], [1.508, 5.211, -6.27], [-1.513, 5.217, -6.258], [0.001, 7.625, -5.034], [-1.523, 1.502, -5.027], [-3.035, 7.617, -5.026], [-6.077, 7.63, -5.028], [-3.038, 10.878, -4.484], [-4.557, 4.751, -4.484], [1.519, 4.751, -4.484], [-1.519, 4.751, -4.484], [0.0, 3.757, -4.196], [-4.557, 9.885, -4.196], [-3.038, 3.757, -4.196], [-1.519, 9.885, -4.196], [0.0, 1.848, -3.866], [-4.557, 7.976, -3.866], [1.519, 7.976, -3.866], [-1.519, 7.976, -3.866], [-3.038, 12.213, -3.178], [-4.557, 6.085, -3.178], [1.519, 6.085, -3.178], [-1.519, 6.085, -3.178], [0.0, 8.141, -2.462], [-1.519, 2.013, -2.462], [-3.038, 8.141, -2.462], [-6.076, 8.141, -2.462], [0.0, 6.251, -1.775], [3.038, 6.251, -1.775], [-3.038, 6.251, -1.775], [-6.076, 6.251, -1.775], [0.0, 4.341, -1.445], [3.038, 4.341, -1.445], [-3.038, 4.341, -1.445], [-1.519, 10.469, -1.445], [0.0, 9.476, -1.156], [-1.519, 3.348, -1.156], [-3.038, 9.476, -1.156], [1.519, 3.348, -1.156], [0.0, 0.476, -0.616], [-4.557, 6.604, -0.616], [1.519, 6.604, -0.616], [-1.519, 6.604, -0.616], [0.0, 9.008, 0.616], [-1.519, 2.88, 0.616], [-3.038, 9.008, 0.616], [1.519, 2.88, 0.616], [0.0, 0.008, 1.156], [-4.557, 6.136, 1.156], [1.519, 6.136, 1.156], [-1.519, 6.136, 1.156], [0.0, 5.143, 1.445], [3.038, 5.143, 1.445], [-3.038, 5.143, 1.445], [-6.076, 5.143, 1.445], [0.0, 3.233, 1.775], [-4.557, 9.361, 1.775], [-3.038, 3.233, 1.775], [-1.519, 9.361, 1.775], [0.0, 1.343, 2.462], [-4.557, 7.471, 2.462], [1.519, 7.471, 2.462], [-1.519, 7.471, 2.462], [0.0, 9.527, 3.178], [-1.519, 3.399, 3.178], [-3.038, 9.527, 3.178], [1.519, 3.399, 3.178], [0.0, 7.636, 3.866], [-1.519, 1.509, 3.866], [-3.038, 7.636, 3.866], [-6.076, 7.636, 3.866], [0.0, 5.727, 4.196], [3.038, 5.727, 4.196], [-3.038, 5.727, 4.196], [-6.076, 5.727, 4.196], [-4.557, 4.734, 4.484], [-1.519, 4.734, 4.484], [-3.038, 10.861, 4.484], [1.519, 4.734, 4.484], [-0.001, 1.862, 5.028], [-4.555, 7.998, 5.021], [1.517, 7.984, 5.034], [-1.517, 7.992, 5.027], [-4.559, 4.27, 6.261], [-1.517, 4.262, 6.254], [-3.035, 10.411, 6.26], [1.53, 4.277, 6.253], [1.515, 7.535, 6.814], [-1.523, 7.536, 6.803], [-4.553, 7.544, 6.799], [0.007, 1.417, 6.814], [-3.04, 6.53, 7.085], [-0.009, 6.536, 7.125], [3.042, 6.549, 7.117], [-6.068, 6.542, 7.083], [0.01, 4.604, 7.396], [-3.04, 4.609, 7.404], [3.048, 4.633, 7.415], [-1.522, 10.766, 7.416], [0.008, 2.766, 8.092], [-3.036, 2.736, 8.132], [-4.542, 8.891, 8.087], [-1.517, 8.874, 8.113], [1.533, 4.827, 8.812], [-1.549, 4.764, 8.813], [-4.569, 4.802, 8.838], [-2.988, 10.931, 8.842], [-0.042, 9.1, 9.533], [-1.517, 2.91, 9.571], [1.547, 2.939, 9.562], [-3.044, 9.037, 9.512], [0.015, 7.171, 9.858], [-3.03, 7.126, 9.768], [3.131, 7.157, 9.881], [-6.059, 7.175, 9.814], [-1.513, 6.153, 10.005], [1.591, 6.202, 10.042], [-4.561, 6.193, 10.106], [-2.958, 12.254, 10.171], [0.003, 3.272, 10.685], [-4.538, 9.425, 10.697], [-3.114, 3.096, 10.808], [-1.56, 9.138, 10.834], [-4.484, 5.672, 11.814], [-1.268, 5.737, 11.807], [1.531, 6.08, 11.882], [-2.921, 11.833, 11.942], [-0.233, 7.725, 12.342], [-2.889, 4.46, 12.573], [0.5, 4.237, 12.539], [-3.242, 9.628, 12.564], [3.208, 7.0, 13.15], [-5.584, 6.234, 13.612], [-4.51, 8.171, 13.685], [0.852, 2.444, 14.656], [-1.348, 3.445, 14.739], [-3.688, 4.596, 15.24], [-1.251, 9.42, 14.623], [1.106, 8.023, 14.791], [-3.503, 11.442, 15.086], [-1.342, 6.706, 15.842], [-3.821, 8.762, 15.717], [1.392, 4.898, 16.024], [-3.879, 6.32, 17.008], [-1.192, 4.111, 17.16], [1.478, 2.005, 17.141], [0.595, 9.183, 17.496], [3.331, 7.418, 17.165], [-1.872, 11.298, 17.342], [-2.043, 8.577, 18.307], [0.575, 6.435, 18.256], [3.128, 4.434, 18.259], [-2.105, 5.757, 19.172], [0.47, 3.586, 19.427], [-4.52, 7.842, 19.435], [-0.257, 10.842, 19.717], [2.34, 9.075, 19.667], [5.115, 6.761, 19.725]]}}, {"contact_face": "(210)", "contact_strains_percent": [0.7, -5.5], "area_angstrom2": 74.5, "formula": "Ga64Ir20O105Y25", "electron_barrier_eV": -0.01, "hole_barrier_eV": 4.19, "interface_energy_J_per_m2": -2.4, "k_mesh": [4, 4, 1], "largest_force_eV_per_angstrom": 0.076, "relaxation_settled": true, "thickest_mixed_layer_angstrom": 1.8, "contact_atoms": 45, "contact_atoms_over_3.6_angstrom_from_the_semiconductors": 26, "structure_from_the_learned_potential": {"lattice_angstrom": [[4.557, 6.128, 0.0], [-7.596, 6.128, 0.0], [5.648, 0.32, 36.541]], "species": ["Y", "Y", "Y", "Ir", "Ir", "Ir", "Ir", "Ir", "O", "Y", "Y", "Y", "Y", "Y", "O", "Y", "O", "O", "O", "O", "O", "O", "O", "Ga", "Ga", "Ga", "O", "O", "Ga", "O", "O", "Ga", "Ga", "Ga", "Ga", "O", "O", "O", "O", "O", "O", "O", "O", "Ga", "Ga", "Ga", "Ga", "O", "O", "O", "O", "Ga", "Ga", "Ga", "Ga", "O", "O", "O", "O", "O", "O", "O", "O", "Ga", "Ga", "Ga", "Ga", "O", "O", "O", "O", "Ga", "Ga", "Ga", "Ga", "O", "O", "O", "O", "O", "O", "O", "O", "Ga", "Ga", "Ga", "Ga", "O", "O", "O", "O", "Ga", "Ga", "Ga", "Ga", "O", "O", "O", "O", "O", "O", "O", "O", "Ga", "Ga", "Ga", "Ga", "O", "O", "O", "O", "Ga", "Ga", "Ga", "Ga", "O", "O", "O", "O", "O", "O", "O", "O", "Ga", "Ga", "Ga", "Ga", "O", "O", "O", "O", "Ga", "Ga", "Ga", "Ga", "O", "O", "O", "O", "O", "O", "O", "O", "Ga", "Ga", "Ga", "Ga", "O", "O", "O", "O", "Ga", "Ga", "Ga", "Ga", "O", "O", "O", "O", "O", "O", "O", "O", "Ga", "Ga", "Ga", "O", "O", "Ga", "O", "O", "Ga", "Ga", "Ga", "Ga", "O", "O", "O", "O", "O", "O", "O", "Y", "O", "Y", "Y", "Y", "Y", "Y", "Ir", "Ir", "Y", "Ir", "Ir", "Ir", "Ir", "Y", "Y", "Y", "Ir", "Ir", "Ir", "Y", "Y", "Y", "Ir", "Ir", "Ir", "Y", "Y", "Y", "Ir", "Ir", "Ir"], "cartesian_positions_angstrom": [[-1.889, 5.072, -15.736], [-4.276, 6.972, -15.711], [0.648, 3.079, -15.628], [-4.298, 9.961, -14.99], [-1.521, 8.012, -14.854], [0.73, 5.99, -14.788], [3.318, 6.518, -14.618], [-6.346, 7.07, -14.17], [-2.812, 6.502, -13.956], [1.101, 8.633, -13.742], [-1.767, 10.5, -13.478], [-1.285, 5.743, -12.468], [2.374, 5.042, -12.442], [-4.219, 7.758, -12.347], [-4.602, 3.727, -12.192], [-0.137, 1.708, -12.067], [-1.529, 3.57, -12.0], [-3.288, 9.868, -11.886], [1.517, 3.201, -11.746], [-2.954, 6.373, -10.916], [0.035, 6.172, -10.783], [-6.117, 6.51, -10.762], [3.09, 6.339, -10.77], [-0.007, 9.52, -10.396], [-1.637, 3.413, -10.121], [-2.977, 9.521, -10.095], [-1.478, 8.501, -9.973], [1.452, 8.477, -9.974], [1.53, 3.195, -9.886], [-4.452, 8.411, -9.864], [-0.122, 2.361, -9.791], [1.503, 6.596, -9.564], [-4.564, 6.503, -9.538], [-1.508, 6.633, -9.513], [0.008, 0.411, -9.415], [-4.555, 4.673, -9.004], [-1.546, 4.737, -8.87], [1.552, 4.691, -8.841], [-3.022, 10.822, -8.823], [-3.041, 6.736, -8.164], [0.004, 6.746, -8.153], [3.024, 6.74, -8.124], [-6.068, 6.74, -8.098], [-3.026, 4.85, -7.434], [-0.001, 4.878, -7.394], [-1.519, 10.96, -7.398], [3.022, 4.868, -7.369], [-3.028, 2.938, -7.206], [-1.528, 9.049, -7.2], [-4.567, 9.068, -7.172], [0.015, 2.952, -7.157], [0.008, 8.093, -6.822], [-3.047, 8.068, -6.815], [-1.514, 1.965, -6.805], [-6.075, 8.077, -6.768], [-3.038, 11.33, -6.275], [-4.548, 5.168, -6.309], [1.508, 5.227, -6.266], [-1.523, 5.21, -6.282], [0.0, 7.628, -5.064], [-1.517, 1.49, -5.055], [-3.044, 7.609, -5.06], [-6.075, 7.589, -5.034], [-3.038, 10.878, -4.484], [-4.557, 4.751, -4.484], [1.519, 4.751, -4.484], [-1.519, 4.751, -4.484], [0.0, 3.757, -4.196], [-4.557, 9.885, -4.196], [-3.038, 3.757, -4.196], [-1.519, 9.885, -4.196], [0.0, 1.848, -3.866], [-4.557, 7.976, -3.866], [1.519, 7.976, -3.866], [-1.519, 7.976, -3.866], [-3.038, 12.213, -3.178], [-4.557, 6.085, -3.178], [1.519, 6.085, -3.178], [-1.519, 6.085, -3.178], [0.0, 8.141, -2.462], [-1.519, 2.013, -2.462], [-3.038, 8.141, -2.462], [-6.076, 8.141, -2.462], [0.0, 6.251, -1.775], [3.038, 6.251, -1.775], [-3.038, 6.251, -1.775], [-6.076, 6.251, -1.775], [0.0, 4.341, -1.445], [3.038, 4.341, -1.445], [-3.038, 4.341, -1.445], [-1.519, 10.469, -1.445], [0.0, 9.476, -1.156], [-1.519, 3.348, -1.156], [-3.038, 9.476, -1.156], [1.519, 3.348, -1.156], [0.0, 0.476, -0.616], [-4.557, 6.604, -0.616], [1.519, 6.604, -0.616], [-1.519, 6.604, -0.616], [0.0, 9.008, 0.616], [-1.519, 2.88, 0.616], [-3.038, 9.008, 0.616], [1.519, 2.88, 0.616], [0.0, 0.008, 1.156], [-4.557, 6.136, 1.156], [1.519, 6.136, 1.156], [-1.519, 6.136, 1.156], [0.0, 5.143, 1.445], [3.038, 5.143, 1.445], [-3.038, 5.143, 1.445], [-6.076, 5.143, 1.445], [0.0, 3.233, 1.775], [-4.557, 9.361, 1.775], [-3.038, 3.233, 1.775], [-1.519, 9.361, 1.775], [0.0, 1.343, 2.462], [-4.557, 7.471, 2.462], [1.519, 7.471, 2.462], [-1.519, 7.471, 2.462], [0.0, 9.527, 3.178], [-1.519, 3.399, 3.178], [-3.038, 9.527, 3.178], [1.519, 3.399, 3.178], [0.0, 7.636, 3.866], [-1.519, 1.509, 3.866], [-3.038, 7.636, 3.866], [-6.076, 7.636, 3.866], [0.0, 5.727, 4.196], [3.038, 5.727, 4.196], [-3.038, 5.727, 4.196], [-6.076, 5.727, 4.196], [-4.557, 4.734, 4.484], [-1.519, 4.734, 4.484], [-3.038, 10.861, 4.484], [1.519, 4.734, 4.484], [-0.0, 1.869, 5.047], [-4.563, 7.975, 5.079], [1.521, 8.012, 5.045], [-1.514, 8.007, 5.066], [-4.548, 4.327, 6.311], [-1.53, 4.307, 6.289], [-3.028, 10.383, 6.284], [1.508, 4.255, 6.257], [0.002, 1.358, 6.775], [1.524, 7.514, 6.778], [-1.51, 7.574, 6.83], [-4.567, 7.521, 6.842], [3.036, 6.496, 7.132], [-3.022, 6.578, 7.214], [0.001, 6.554, 7.189], [-6.09, 6.518, 7.231], [-0.004, 4.637, 7.365], [3.033, 4.563, 7.366], [-3.031, 4.671, 7.427], [-1.523, 10.722, 7.424], [-0.01, 2.732, 8.077], [-3.028, 2.75, 8.091], [-4.603, 8.874, 8.159], [-1.448, 8.897, 8.179], [1.481, 4.786, 8.794], [-1.535, 4.788, 8.924], [-3.012, 10.816, 8.918], [-4.514, 4.847, 9.002], [-1.504, 2.81, 9.359], [1.522, 2.968, 9.469], [0.002, 9.097, 9.508], [3.076, 7.07, 9.761], [-3.047, 7.232, 9.907], [-3.053, 9.115, 9.865], [0.01, 7.18, 9.91], [-6.077, 7.182, 9.937], [1.536, 6.131, 10.008], [-3.018, 12.229, 10.051], [-1.543, 6.221, 10.098], [-4.519, 6.215, 10.26], [-3.035, 2.993, 10.729], [-0.013, 3.099, 10.734], [-4.687, 9.392, 10.917], [-1.386, 9.279, 10.968], [1.446, 5.873, 11.814], [-2.858, 11.846, 11.859], [-1.436, 6.024, 11.969], [-1.656, 3.838, 12.111], [-4.694, 6.242, 12.133], [1.193, 1.73, 12.25], [0.25, 7.584, 12.363], [2.952, 4.748, 12.829], [-1.244, 10.502, 12.855], [-3.382, 6.889, 14.064], [-0.723, 2.236, 14.204], [-3.358, 3.867, 14.258], [-0.538, 5.007, 14.87], [1.857, 2.851, 14.821], [-0.797, 7.995, 15.02], [-3.12, 9.64, 15.124], [2.11, 5.549, 15.452], [0.152, 0.316, 15.974], [-2.544, 2.306, 16.28], [-4.996, 4.488, 16.309], [-4.836, 7.321, 16.745], [0.169, 3.154, 16.966], [-2.34, 5.287, 16.974], [2.849, 3.996, 17.662], [0.344, 6.04, 17.811], [-2.219, 8.101, 17.586], [-2.161, 11.011, 18.531], [3.021, 6.85, 18.475], [0.381, 8.951, 18.586], [1.088, 1.644, 19.294], [-1.464, 3.681, 19.377], [-4.037, 5.736, 19.281], [-3.905, 8.672, 20.16], [1.186, 4.335, 20.291], [-1.411, 6.552, 19.925]]}, "structure_relaxed_in_r2scan": {"lattice_angstrom": [[4.557, 6.128, 0.0], [-7.596, 6.128, 0.0], [5.61, 0.208, 36.524]], "species": ["Y", "Y", "Y", "Ir", "Ir", "Ir", "Ir", "Ir", "O", "Y", "Y", "Y", "Y", "Y", "O", "Y", "O", "O", "O", "O", "O", "O", "O", "Ga", "Ga", "Ga", "O", "O", "Ga", "O", "O", "Ga", "Ga", "Ga", "Ga", "O", "O", "O", "O", "O", "O", "O", "O", "Ga", "Ga", "Ga", "Ga", "O", "O", "O", "O", "Ga", "Ga", "Ga", "Ga", "O", "O", "O", "O", "O", "O", "O", "O", "Ga", "Ga", "Ga", "Ga", "O", "O", "O", "O", "Ga", "Ga", "Ga", "Ga", "O", "O", "O", "O", "O", "O", "O", "O", "Ga", "Ga", "Ga", "Ga", "O", "O", "O", "O", "Ga", "Ga", "Ga", "Ga", "O", "O", "O", "O", "O", "O", "O", "O", "Ga", "Ga", "Ga", "Ga", "O", "O", "O", "O", "Ga", "Ga", "Ga", "Ga", "O", "O", "O", "O", "O", "O", "O", "O", "Ga", "Ga", "Ga", "Ga", "O", "O", "O", "O", "Ga", "Ga", "Ga", "Ga", "O", "O", "O", "O", "O", "O", "O", "O", "Ga", "Ga", "Ga", "Ga", "O", "O", "O", "O", "Ga", "Ga", "Ga", "Ga", "O", "O", "O", "O", "O", "O", "O", "O", "Ga", "Ga", "Ga", "O", "O", "Ga", "O", "O", "Ga", "Ga", "Ga", "Ga", "O", "O", "O", "O", "O", "O", "O", "Y", "O", "Y", "Y", "Y", "Y", "Y", "Ir", "Ir", "Y", "Ir", "Ir", "Ir", "Ir", "Y", "Y", "Y", "Ir", "Ir", "Ir", "Y", "Y", "Y", "Ir", "Ir", "Ir", "Y", "Y", "Y", "Ir", "Ir", "Ir"], "cartesian_positions_angstrom": [[-1.891, 5.065, -15.763], [-4.272, 6.937, -15.713], [0.63, 3.107, -15.691], [-4.348, 9.881, -14.88], [-1.547, 8.028, -14.769], [0.689, 5.96, -14.702], [3.346, 6.555, -14.594], [-6.333, 7.147, -14.182], [-2.814, 6.493, -13.928], [1.11, 8.634, -13.825], [-1.745, 10.532, -13.483], [-1.263, 5.735, -12.493], [2.368, 5.059, -12.476], [-4.167, 7.828, -12.438], [-4.586, 3.708, -12.184], [-0.132, 1.72, -12.107], [-1.511, 3.591, -11.95], [-3.253, 9.924, -11.855], [1.536, 3.212, -11.729], [-2.97, 6.383, -10.868], [0.003, 6.194, -10.737], [-6.138, 6.472, -10.725], [3.066, 6.345, -10.741], [-0.002, 9.512, -10.403], [-1.618, 3.396, -10.108], [-2.984, 9.52, -10.093], [-1.475, 8.517, -9.914], [1.452, 8.491, -9.901], [1.534, 3.198, -9.897], [-4.454, 8.417, -9.814], [-0.107, 2.351, -9.762], [1.497, 6.602, -9.579], [-4.55, 6.496, -9.608], [-1.516, 6.636, -9.526], [0.006, 0.406, -9.433], [-4.552, 4.68, -8.967], [-1.541, 4.723, -8.837], [1.54, 4.686, -8.811], [-3.036, 10.817, -8.789], [-3.028, 6.734, -8.132], [0.002, 6.747, -8.121], [3.023, 6.738, -8.096], [-6.08, 6.732, -8.068], [-3.033, 4.861, -7.45], [-0.004, 4.883, -7.409], [-1.514, 10.977, -7.416], [3.024, 4.873, -7.381], [-3.03, 2.953, -7.128], [-1.528, 9.069, -7.125], [-4.569, 9.075, -7.097], [0.012, 2.96, -7.091], [0.005, 8.094, -6.824], [-3.047, 8.069, -6.82], [-1.514, 1.963, -6.807], [-6.078, 8.068, -6.775], [-3.038, 11.335, -6.253], [-4.549, 5.178, -6.285], [1.508, 5.229, -6.248], [-1.524, 5.209, -6.263], [0.0, 7.639, -5.039], [-1.517, 1.502, -5.03], [-3.042, 7.624, -5.035], [-6.075, 7.608, -5.011], [-3.038, 10.878, -4.484], [-4.557, 4.751, -4.484], [1.519, 4.751, -4.484], [-1.519, 4.751, -4.484], [0.0, 3.757, -4.196], [-4.557, 9.885, -4.196], [-3.038, 3.757, -4.196], [-1.519, 9.885, -4.196], [0.0, 1.848, -3.866], [-4.557, 7.976, -3.866], [1.519, 7.976, -3.866], [-1.519, 7.976, -3.866], [-3.038, 12.213, -3.178], [-4.557, 6.085, -3.178], [1.519, 6.085, -3.178], [-1.519, 6.085, -3.178], [0.0, 8.141, -2.462], [-1.519, 2.013, -2.462], [-3.038, 8.141, -2.462], [-6.076, 8.141, -2.462], [0.0, 6.251, -1.775], [3.038, 6.251, -1.775], [-3.038, 6.251, -1.775], [-6.076, 6.251, -1.775], [0.0, 4.341, -1.445], [3.038, 4.341, -1.445], [-3.038, 4.341, -1.445], [-1.519, 10.469, -1.445], [0.0, 9.476, -1.156], [-1.519, 3.348, -1.156], [-3.038, 9.476, -1.156], [1.519, 3.348, -1.156], [0.0, 0.476, -0.616], [-4.557, 6.604, -0.616], [1.519, 6.604, -0.616], [-1.519, 6.604, -0.616], [0.0, 9.008, 0.616], [-1.519, 2.88, 0.616], [-3.038, 9.008, 0.616], [1.519, 2.88, 0.616], [0.0, 0.008, 1.156], [-4.557, 6.136, 1.156], [1.519, 6.136, 1.156], [-1.519, 6.136, 1.156], [0.0, 5.143, 1.445], [3.038, 5.143, 1.445], [-3.038, 5.143, 1.445], [-6.076, 5.143, 1.445], [0.0, 3.233, 1.775], [-4.557, 9.361, 1.775], [-3.038, 3.233, 1.775], [-1.519, 9.361, 1.775], [0.0, 1.343, 2.462], [-4.557, 7.471, 2.462], [1.519, 7.471, 2.462], [-1.519, 7.471, 2.462], [0.0, 9.527, 3.178], [-1.519, 3.399, 3.178], [-3.038, 9.527, 3.178], [1.519, 3.399, 3.178], [0.0, 7.636, 3.866], [-1.519, 1.509, 3.866], [-3.038, 7.636, 3.866], [-6.076, 7.636, 3.866], [0.0, 5.727, 4.196], [3.038, 5.727, 4.196], [-3.038, 5.727, 4.196], [-6.076, 5.727, 4.196], [-4.557, 4.734, 4.484], [-1.519, 4.734, 4.484], [-3.038, 10.861, 4.484], [1.519, 4.734, 4.484], [0.0, 1.855, 5.023], [-4.564, 7.967, 5.045], [1.522, 7.998, 5.018], [-1.514, 8.001, 5.033], [-4.542, 4.336, 6.288], [-1.525, 4.307, 6.263], [-3.026, 10.379, 6.265], [1.506, 4.26, 6.238], [-0.0, 1.37, 6.785], [1.531, 7.528, 6.785], [-1.504, 7.585, 6.827], [-4.57, 7.526, 6.84], [3.039, 6.492, 7.063], [-3.019, 6.579, 7.13], [0.006, 6.554, 7.11], [-6.09, 6.51, 7.164], [-0.006, 4.641, 7.38], [3.034, 4.563, 7.382], [-3.023, 4.674, 7.438], [-1.517, 10.72, 7.438], [-0.017, 2.744, 8.053], [-3.004, 2.767, 8.059], [-4.639, 8.88, 8.111], [-1.403, 8.907, 8.137], [1.489, 4.8, 8.772], [-1.516, 4.825, 8.865], [-3.015, 10.812, 8.896], [-4.503, 4.865, 8.97], [-1.493, 2.824, 9.382], [1.531, 2.974, 9.476], [0.016, 9.11, 9.527], [3.089, 7.067, 9.708], [-3.046, 7.252, 9.839], [-3.041, 9.135, 9.929], [0.033, 7.199, 9.863], [-6.07, 7.184, 9.91], [1.545, 6.144, 10.013], [-3.01, 12.231, 10.058], [-1.526, 6.258, 10.073], [-4.507, 6.234, 10.272], [-2.991, 3.038, 10.674], [-0.013, 3.105, 10.7], [-4.688, 9.398, 10.885], [-1.378, 9.302, 10.934], [1.469, 5.85, 11.791], [-2.85, 11.82, 11.839], [-1.434, 6.038, 11.903], [-1.659, 3.871, 12.139], [-4.688, 6.275, 12.13], [1.204, 1.755, 12.257], [0.263, 7.539, 12.458], [2.964, 4.792, 12.91], [-1.227, 10.504, 12.881], [-3.436, 6.92, 14.14], [-0.657, 2.252, 14.226], [-3.334, 3.891, 14.234], [-0.607, 4.978, 14.978], [1.846, 2.818, 14.837], [-0.822, 7.978, 14.956], [-3.063, 9.699, 15.077], [2.074, 5.546, 15.458], [0.124, 0.285, 16.01], [-2.566, 2.278, 16.274], [-4.985, 4.454, 16.319], [-4.905, 7.267, 16.818], [0.135, 3.072, 17.06], [-2.37, 5.208, 17.078], [2.833, 3.927, 17.613], [0.338, 5.962, 17.857], [-2.234, 8.031, 17.532], [-2.178, 10.968, 18.503], [3.002, 6.796, 18.472], [0.356, 8.89, 18.566], [1.042, 1.571, 19.342], [-1.531, 3.622, 19.46], [-4.066, 5.671, 19.358], [-3.892, 8.576, 20.077], [1.162, 4.25, 20.263], [-1.464, 6.544, 19.865]]}}], "notes_on_the_results": {"notes": ["in cells 1 and 2 one or more of the contact's atoms have at least four O neighbours, as in their oxide, which the mixed layer's thickness can miss; the barrier is that of this reacted interface", "in cells 1 and 2 the two interfaces together hold much more O than the semiconductor's formula gives, as the search could add and remove atoms; a real contact with less O to draw on could have another barrier", "at electron barriers under 0.31 eV the Fermi level is inside r²SCAN's own conduction band, whose electrons may hold the barrier up", "in 1 of its 2 cells the two crystals have mixed, so the interface isn't abrupt: the barrier there is that of the mixed layer found, and not of the contact's own crystal and face, and the interface energy includes the heat of that reaction, as far as this thin cell and short search let it go", "the search could add or remove atoms at the chemical potentials given, as if from a reservoir, and the interface energy includes what that gained; had the two crystals been their only source, with pure elements left over, the same cells would give −0.32 J/m², or less if those elements reacted in turn", "the valence edge is the highest level on the k-mesh, without spin–orbit coupling, so the gap and the hole barrier may be a little over this method's converged values"]}, "run_times": ["structure search with the learned potential PET-MAD, 2 runs (214 atoms): 964 to 1,057 s each on 16 vCPUs (AMD EPYC).", "r²SCAN relaxation, 2 runs (214 atoms): 659 to 1,247 s each on 16 vCPUs (Intel Xeon).", "r²SCAN single point (214 atoms): 521 s on 60 vCPUs (Intel Xeon).", "r²SCAN single point (214 atoms): 197 s on 60 vCPUs (AMD EPYC)."]}